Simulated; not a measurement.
{"formula": "MgGeTe2", "space_group": "R-3m", "property": "electric field gradients and quadrupole couplings", "method": {"name": "r²SCAN+rVV10", "program": "dft", "known_error": "In our tests on 74 crystals, 83 quadrupole couplings of various elements lay typically 10% from the measured ones, and within 25% four times in five, though small ones can be far off."}, "notes": ["The gradients are for atoms at rest. Vzz is the tensor's principal value of largest size. A coupling is the size of eQVzz/h, for the isotope's tabulated quadrupole moment Q (Stone, IAEA, INDC(NDS)-0833, 2021).", "Spin–orbit coupling is left out, which can move the gradients at and beside Te. In our tests it moved some heavy elements' by next to nothing, and Bi's in Bi₂Se₃ by over half."], "caution": "The crystal's structure or ground state is in some doubt; see the notes after the results.", "values": {"sites": {"Mg": {"Vzz_1e21_V_per_m2": -0.04, "asymmetry": 0.0, "Vzz_axis": "along c", "isotope": "25Mg", "quadrupole_coupling_size_MHz": 0.193, "highest_NQR_line_MHz": 0.058}, "Ge": {"Vzz_1e21_V_per_m2": 0.94, "asymmetry": 0.0, "isotope": "73Ge", "quadrupole_coupling_size_MHz": 4.46, "highest_NQR_line_MHz": 0.743}, "Te": {"Vzz_1e21_V_per_m2": 1.13, "asymmetry": 0.0}}}, "structure": {"cell": {"a": 4.226, "c": 20.531}, "sites": [["Mg", "3a", 0, 0, 0], ["Ge", "3b", 0, 0, 0.5], ["Te", "6c", 0, 0, 0.2508]], "relaxed_in": "r²SCAN+rVV10", "starting_structure": "a calculated one from the Alexandria database"}, "ground_state": {"method": "r²SCAN+rVV10", "program": "dft", "energy_above_hull_meV_per_atom": 80, "magnetic_order": "none"}, "notes_on_the_results": {"notes": ["The remaining notes are on the crystal's structure and ground state.", "In r²SCAN+rVV10, a gap as narrow as this crystal's is often half the real one, or less."]}, "run_times": {"this_property": ["r²SCAN+rVV10 single point with electric field gradients (4 atoms, 392 k-points): 8 s on 4 vCPUs (AMD EPYC)."]}}